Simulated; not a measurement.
{"formula": "Mn3InC", "space_group": "Pm-3m", "property": "surface energy and work function", "of": {"face": "(1 1 0)", "termination": "half a plane of Mn, with MnInC at 1.46 Å beneath it as cut"}, "method": {"name": "r²SCAN on a slab", "program": "dft", "known_error": "In our r²SCAN tests on four faces of Fe and Ni, work functions were 0.25 to 1.0 eV too low, and Fe's mean surface energy matched measurement; other magnets' are untested."}, "notes": ["The slab was started in the crystal's magnetic order, and no other was tried at the face.", "The surface stress is rough: in our test on one face of a metal, it went from 0.8 to 1.9 N/m with the mesh and the thickness.", "The moments are sizes, for each element's outermost atoms, however deep those lie. Each is within a sphere whose radius is about 0.4 of its atom's shortest bond, so a change in that bond at the face changes the value by that alone.", "The cut leaves half of one plane on each side, and a face that ends in a whole plane can have very different values.", "The cut breaks 25.7 Mn–In (2.86 to 2.92 Å), 25.7 Mn–Mn (2.87 to 2.91 Å) and 8.6 Mn–C (2.06 Å) bonds per nm², for the two new faces together.", "The slab is bare and stoichiometric. A learned potential (PET-OMat) chose its cut and starting positions, from which r²SCAN relaxed it. A reconstruction may have been missed, and no other thickness was tried.", "The remaining notes are on the crystal's structure and ground state.", "r²SCAN can give a metal moments that are too large, or that the real one lacks, and can choose the wrong order.", "r²SCAN's large moments on Mn made several metals' volumes over 5% too large in our tests."], "caution": "The crystal's structure or ground state is in some doubt; see the notes after the results.", "values": {"surface_energy_J_per_m2": 1.67, "work_function_eV": 3.99, "tensile_surface_stress_averaged_over_directions_N_per_m": 1.1, "outer_atoms_move_out_from_slab_middle_A": {"Mn": -0.13}, "moment_within_spheres_of_topmost_atoms_μB": {"Mn": 3.54}, "their_moment_within_spheres_in_the_crystal_μB": {"Mn": 3.19}}, "structure": {"cell": {"a": 4.085}, "sites": [["Mn", "3c", 0, 0.5, 0.5], ["In", "1a", 0, 0, 0], ["C", "1b", 0.5, 0.5, 0.5]], "relaxed_in": "r²SCAN", "starting_structure": "a calculated one from the Materials Project", "slab": {"atoms": 40, "thickness_A": 11.7, "surface_cell": {"a": 5.83, "b": 8.02, "gamma": 90.0}}}, "ground_state": {"method": "r²SCAN", "program": "dft", "energy_above_hull_meV_per_atom": 0, "magnetic_order": "antiferromagnetic", "kind_of_order_is_decided_in_this_method": false}, "notes_on_the_results": {"notes": ["Another cut of this face gives 1.81 J/m², as the mean of its two sides.", "The remaining notes are on the crystal's structure and ground state.", "The magnetic order is undecided, since the lowest states are too close to rank with confidence.", "In its magnetic order, a distortion strains the crystal by up to 1.9% and shifts atoms by up to 0.02 Å, which is averaged out in the structure that is given."]}, "run_times": {"this_property": ["The learned potential PET-OMat, first guess at the structure, which DFT may not use (10 atoms): 6 s on 4 vCPUs (Intel Xeon).", "The learned potential PET-OMat, screening and relaxations of candidate slabs, 3 runs (at most 96 atoms): from 33 s (1 face) to 2.3 min (7 faces) on 16 vCPUs (AMD EPYC), summing to 3.7 min.", "r²SCAN relaxation in a fixed cell, 6 runs (spin-polarised, cell with vacuum): from 36 s (20 atoms, 81 k-points, 5 steps) to 4.5 min (50 atoms, 28 k-points, 6 steps) on 16 vCPUs (Intel Xeon), summing to 13 min.", "r²SCAN single point, 9 runs (spin-polarised): from 21 s (10 atoms, 1,764 k-points) to 5.5 min (50 atoms, 60 k-points, cell with vacuum) on 16 vCPUs, summing to 16 min.", "Together these used 8.7 vCPU-hours.", "These runs were for 6 cuts of its faces together."]}}